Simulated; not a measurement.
{"material": "amorphous SiO₂/largely crystalline HfO₂ with an oxide layer of 75% Ti and 25% W", "family": "dipole layers between amorphous silica and largely crystalline hafnia", "design": {"dopant": "W", "codopant": "Ti", "share": 75}, "added_cations_1e14_per_cm2": {"Ti": 5.44, "W": 1.81}, "method": "Learned potentials made this structure. NEP89 quenched the two films, and PET-MAD relaxed them, and then, with every mass set to 25 u, melted the middle of the stack at 5000 K, held it at 3200 K for 4.5 ps, cooled it to 1400 K in 9 ps and then to 100 K, and relaxed it. r²SCAN at 500 eV (PAW, Γ point, dipole correction) then relaxed it for up to 12 steps, towards 0.12 eV/Å. Atoms tagged 0 stayed where the potentials put them, and those tagged 2 moved as one body. The undoped stacks' and crystalline oxides' values were calculated beforehand in the DFT code, with the same PAW files. A threshold shift is the vacuum step of a blank, which is the same stack with a layer of HfO₂, less this stack's.", "check_against_measurements": "This method missed its check: for six elements, differences between mean shifts were 0.32 V off, where 0.25 was allowed and predicting no change gives 0.44. That supports a large change's direction, and not its size. The other quantities are unchecked. Measured with Ti alone, in other stacks: about +0.25 V for 1 nm of its oxide (Maeng et al., Applied Physics Letters 96, 082905, 2010). No measured shift was compared for W.", "limits": "There is no silicon channel, gate metal or fixed charge, and the layer was put at the interface by hand. The potentials have no explicit long-range electrostatics. PET-MAD's energies favour large dipoles more than r²SCAN's do, so it probably exaggerates differences between layers. The slab's free faces can set its gap. The melt's height is fixed by an assumed volume for each oxide, which the added thickness mostly repeats.", "note": "This is one small glass. Its step scatters from glass to glass by 0.6 to 1.2 V, depending on the layer, so only the mean of many is a prediction. A state's shares are as the DFT code divides it among the atoms, and another division would give other shares.", "zero_of_the_shifts": "The blank only adds HfO₂ to HfO₂, which should shift nothing, yet its vacuum step lies 0.26 ± 0.05 V from that of the stack with no layer, for an unknown cause. So the zero of these shifts is unsure by about that much, and those from the blank were mostly more negative than the measured ones. This layer's mean shift is negative from the blank and positive from the stack with no layer, so the calculation doesn't show which way it moves a threshold.", "threshold_shift_of_all_cells_V": {"mean": -0.244, "standard_error": 0.078, "cells": 125, "mean_from_the_stack_with_no_layer": 0.011}, "r2SCAN": {"vacuum_step_hafnia_less_silica_eV": -1.527, "slab_gap_eV": 2.769, "highest_filled_state_shares": {"O": 0.96, "Si": 0.04, "Hf": 0.0, "Ti": 0.0, "W": 0.0}, "lowest_empty_state_shares": {"O": 0.3, "Si": 0.0, "Hf": 0.02, "Ti": 0.37, "W": 0.3}, "threshold_shift_V": -0.1, "largest_force_left_eV_per_angstrom": 0.03, "dopants": {"Ti": {"effective_coordination_number": 4.11, "oxygen_bond_angstrom": 1.856, "share_of_its_oxygens_on_Si": 0.24, "share_of_its_oxygens_on_Hf": 0.48}, "W": {"effective_coordination_number": 4.75, "oxygen_bond_angstrom": 1.854, "share_of_its_oxygens_on_Si": 0.33, "share_of_its_oxygens_on_Hf": 0.22}}, "Si_O_Si_bridges": 43, "oxygens_on_one_Si": 9, "O_O_bonds": 0}, "structure_from_the_learned_potentials": {"cell_angstrom": [10.5, 10.5, 30.0], "elements": "O O O Si O Si Si Si O O O O O O Si O Si Si O O O O O O Si O Si O O Si Si Si O Si O O O Si Si O O O O O O O O Si O O O Si O Si O O O O O O Si O Si O Si O Si O Si O Si O O O O O O O Hf O O O O O O Hf Hf Hf O Hf O Hf O O Hf O O O O O O O O O O Hf O O Hf O O O O Hf O Hf Hf O O O O Hf O Hf O O Hf O O O Hf Hf O O Hf Hf Hf Hf O Hf Hf O O Hf Ti O O O W O W O O O O O O O O Ti O O Ti O O Ti O Ti O Ti", "tags": "10100011111111100111100011000101010111110011101110101110000000100111000011211211212212221111122212121121122211221111222221211221111121222221222111111111111111111111111111", "positions_angstrom": [[5.497, 7.915, 11.701], [4.009, 0.845, 6.081], [0.54, 4.925, 15.6], [4.506, 9.771, 6.196], [3.148, 3.468, 6.548], [2.521, 4.906, 7.145], [3.313, 5.054, 10.135], [9.711, 2.891, 9.44], [4.609, 10.459, 12.249], [9.987, 5.942, 11.225], [7.826, 2.323, 13.123], [1.3, 0.606, 17.038], [2.13, 5.827, 10.944], [8.416, 7.518, 12.621], [6.632, 2.437, 14.229], [4.399, 2.02, 8.441], [7.486, 9.611, 6.388], [2.539, 2.219, 9.695], [2.142, 9.49, 12.183], [0.863, 2.645, 9.522], [9.942, 9.652, 12.636], [7.993, 0.663, 6.246], [10.472, 0.589, 6.631], [8.596, 8.468, 5.973], [5.763, 9.53, 11.618], [7.308, 6.206, 10.658], [9.773, 7.464, 6.529], [3.448, 8.718, 5.485], [9.188, 4.302, 8.658], [3.018, 0.346, 12.18], [3.411, 1.947, 7.144], [8.465, 6.139, 11.778], [0.634, 7.739, 5.64], [0.85, 3.761, 14.494], [2.069, 1.305, 7.802], [3.497, 10.0, 15.808], [0.927, 7.43, 12.892], [8.625, 9.0, 11.969], [0.897, 6.758, 11.386], [9.141, 2.926, 10.953], [2.666, 6.396, 6.437], [0.243, 10.16, 9.026], [8.906, 8.818, 10.357], [3.126, 3.495, 10.477], [2.387, 3.937, 14.054], [9.349, 5.873, 6.456], [5.835, 9.91, 10.057], [0.902, 9.077, 13.139], [0.882, 7.968, 10.32], [8.902, 1.745, 8.524], [2.689, 0.988, 10.704], [9.834, 4.478, 7.17], [4.72, 5.565, 10.731], [8.876, 3.405, 12.47], [10.27, 3.637, 13.271], [1.863, 9.152, 7.325], [10.144, 7.732, 8.106], [6.03, 9.548, 5.615], [9.42, 3.087, 6.365], [0.948, 4.583, 7.319], [9.185, 1.55, 6.924], [3.348, 5.159, 8.502], [5.79, 6.751, 10.592], [7.209, 9.273, 7.95], [2.166, 7.961, 6.211], [7.254, 9.829, 12.238], [10.245, 8.669, 9.433], [2.59, 1.144, 13.504], [1.078, 0.036, 7.686], [4.611, 9.432, 7.794], [5.838, 8.989, 8.748], [5.655, 7.423, 9.137], [5.454, 5.8, 18.997], [2.14, 7.192, 16.106], [1.693, 4.194, 24.463], [7.864, 5.128, 18.551], [2.965, 6.178, 18.53], [4.132, 0.685, 24.513], [10.285, 0.703, 18.742], [8.349, 4.253, 20.783], [1.728, 2.447, 22.506], [8.912, 9.785, 19.521], [1.692, 0.694, 24.459], [6.944, 7.688, 24.464], [3.258, 0.829, 20.663], [5.569, 4.188, 22.99], [0.321, 4.19, 22.987], [8.237, 5.937, 24.087], [0.565, 4.246, 20.82], [7.074, 2.59, 20.436], [4.9, 8.681, 14.421], [1.867, 5.971, 20.332], [9.192, 3.656, 17.185], [4.134, 4.187, 24.514], [5.569, 0.686, 22.99], [9.382, 0.69, 24.515], [5.323, 3.315, 14.034], [1.73, 9.438, 22.505], [7.045, 9.158, 15.862], [9.385, 4.189, 24.513], [3.77, 9.538, 18.988], [0.55, 7.598, 20.858], [9.7, 2.442, 22.697], [5.788, 2.665, 18.912], [0.687, 0.717, 20.732], [8.236, 9.437, 24.089], [9.706, 9.442, 22.7], [4.452, 2.437, 22.7], [7.208, 9.174, 20.377], [3.285, 2.35, 18.655], [6.979, 5.939, 22.504], [9.704, 5.939, 22.694], [3.074, 4.286, 20.287], [4.184, 4.235, 18.442], [0.386, 5.915, 18.655], [9.646, 4.007, 19.252], [8.234, 2.439, 24.09], [4.454, 9.436, 22.697], [6.98, 9.433, 22.506], [6.944, 4.191, 24.46], [1.694, 7.688, 24.457], [4.615, 0.93, 19.039], [1.73, 5.936, 22.501], [9.906, 7.937, 19.183], [4.894, 7.688, 16.897], [4.454, 5.936, 22.697], [0.318, 0.692, 22.99], [6.152, 0.58, 20.57], [3.078, 7.66, 20.576], [5.769, 7.672, 20.848], [2.2, 9.545, 20.423], [2.012, 2.511, 20.348], [9.386, 7.687, 24.51], [8.342, 7.409, 20.378], [0.321, 7.688, 22.985], [5.572, 7.686, 22.99], [2.985, 5.936, 24.086], [2.984, 2.438, 24.088], [4.134, 7.686, 24.514], [6.976, 5.791, 20.372], [2.985, 9.435, 24.088], [6.978, 2.437, 22.507], [6.941, 0.687, 24.46], [4.492, 7.613, 19.034], [7.222, 4.505, 16.873], [7.509, 2.915, 15.537], [2.885, 4.444, 16.794], [5.425, 4.129, 16.746], [5.482, 10.045, 15.564], [6.476, 8.512, 18.609], [2.154, 0.728, 15.473], [0.864, 9.35, 18.892], [1.122, 9.734, 14.6], [5.414, 0.343, 17.192], [6.066, 0.889, 14.508], [4.208, 5.81, 14.796], [8.762, 2.089, 19.48], [3.264, 2.109, 15.759], [0.523, 2.278, 15.208], [9.286, 2.299, 16.061], [9.156, 0.878, 17.002], [8.904, 7.773, 17.439], [3.918, 3.991, 15.091], [0.65, 2.598, 18.836], [7.223, 6.082, 16.092], [7.206, 7.715, 17.013], [5.829, 4.176, 20.966], [1.575, 5.738, 16.949], [8.103, 4.818, 12.628], [3.876, 7.426, 15.431]]}, "structure_after_r2SCAN": {"cell_angstrom": [10.5, 10.5, 30.0], "elements": "O O O Si O Si Si Si O O O O O O Si O Si Si O O O O O O Si O Si O O Si Si Si O Si O O O Si Si O O O O O O O O Si O O O Si O Si O O O O O O Si O Si O Si O Si O Si O Si O O O O O O O Hf O O O O O O Hf Hf Hf O Hf O Hf O O Hf O O O O O O O O O O Hf O O Hf O O O O Hf O Hf Hf O O O O Hf O Hf O O Hf O O O Hf Hf O O Hf Hf Hf Hf O Hf Hf O O Hf Ti O O O W O W O O O O O O O O Ti O O Ti O O Ti O Ti O Ti", "tags": "10100011111111100111100011000101010111110011101110101110000000100111000011211211212212221111122212121121122211221111222221211221111121222221222111111111111111111111111111", "positions_angstrom": [[5.577, 7.825, 11.68], [4.009, 0.845, 6.081], [0.843, 4.595, 15.61], [4.506, 9.771, 6.196], [3.148, 3.468, 6.548], [2.521, 4.906, 7.145], [3.366, 4.996, 10.123], [9.766, 2.883, 9.413], [4.655, 10.304, 12.287], [10.035, 5.865, 11.136], [8.081, 2.124, 13.074], [1.64, 0.211, 16.983], [2.188, 5.763, 10.923], [8.482, 7.395, 12.607], [6.92, 2.088, 14.202], [4.399, 2.02, 8.441], [7.486, 9.611, 6.388], [2.609, 2.173, 9.677], [2.169, 9.381, 12.084], [0.923, 2.632, 9.494], [10.006, 9.529, 12.685], [7.993, 0.663, 6.246], [10.472, 0.589, 6.631], [8.596, 8.468, 5.973], [5.831, 9.434, 11.615], [7.35, 6.081, 10.663], [9.773, 7.464, 6.529], [3.448, 8.718, 5.485], [9.188, 4.302, 8.658], [3.076, 0.214, 12.122], [3.411, 1.947, 7.144], [8.534, 6.016, 11.76], [0.634, 7.739, 5.64], [1.105, 3.451, 14.474], [2.069, 1.305, 7.802], [3.806, 9.651, 15.607], [0.983, 7.301, 12.83], [8.692, 8.888, 11.989], [0.938, 6.678, 11.314], [9.271, 2.888, 10.939], [2.666, 6.396, 6.437], [0.243, 10.16, 9.026], [8.96, 8.757, 10.375], [3.188, 3.441, 10.47], [2.643, 3.627, 14.025], [9.349, 5.873, 6.456], [5.854, 9.884, 10.072], [0.986, 8.929, 13.095], [0.936, 7.908, 10.266], [8.902, 1.745, 8.524], [2.77, 0.926, 10.676], [9.834, 4.478, 7.17], [4.783, 5.494, 10.69], [9.074, 3.284, 12.479], [10.481, 3.432, 13.284], [1.863, 9.152, 7.325], [10.144, 7.732, 8.106], [6.03, 9.548, 5.615], [9.42, 3.087, 6.365], [0.948, 4.583, 7.319], [9.185, 1.55, 6.924], [3.348, 5.159, 8.502], [5.851, 6.679, 10.557], [7.209, 9.273, 7.95], [2.166, 7.961, 6.211], [7.32, 9.717, 12.235], [10.283, 8.65, 9.433], [2.65, 0.96, 13.473], [1.078, 0.036, 7.686], [4.611, 9.432, 7.794], [5.838, 8.989, 8.748], [5.655, 7.423, 9.137], [5.825, 5.281, 18.948], [2.503, 6.806, 16.097], [2.103, 3.654, 24.408], [8.252, 4.645, 18.519], [3.339, 5.697, 18.491], [4.542, 0.145, 24.458], [10.656, 0.198, 18.671], [8.736, 3.723, 20.724], [2.138, 1.907, 22.451], [9.293, 9.276, 19.475], [2.102, 0.154, 24.404], [7.355, 7.148, 24.409], [3.635, 0.305, 20.619], [5.98, 3.648, 22.935], [0.731, 3.65, 22.932], [8.648, 5.397, 24.032], [0.957, 3.724, 20.771], [7.462, 2.059, 20.375], [5.268, 8.26, 14.378], [2.257, 5.461, 20.287], [9.542, 3.174, 17.146], [4.545, 3.647, 24.459], [5.979, 0.146, 22.936], [9.792, 0.15, 24.46], [5.598, 2.933, 13.991], [2.14, 8.898, 22.45], [7.388, 8.767, 15.808], [9.795, 3.649, 24.458], [4.135, 9.018, 18.948], [0.952, 7.109, 20.797], [10.111, 1.902, 22.642], [6.178, 2.143, 18.849], [1.072, 0.188, 20.674], [8.646, 8.896, 24.034], [10.116, 8.902, 22.645], [4.863, 1.896, 22.645], [7.604, 8.653, 20.324], [3.669, 1.838, 18.61], [7.39, 5.399, 22.449], [10.114, 5.399, 22.639], [3.453, 3.778, 20.232], [4.541, 3.727, 18.383], [0.761, 5.436, 18.625], [10.033, 3.492, 19.206], [8.645, 1.899, 24.035], [4.864, 8.896, 22.642], [7.391, 8.893, 22.452], [7.354, 3.651, 24.405], [2.104, 7.147, 24.402], [4.988, 0.414, 19.01], [2.141, 5.395, 22.446], [10.284, 7.425, 19.123], [5.238, 7.229, 16.853], [4.865, 5.396, 22.642], [0.729, 0.152, 22.935], [6.537, 0.053, 20.523], [3.479, 7.136, 20.546], [6.171, 7.146, 20.789], [2.569, 9.011, 20.361], [2.396, 1.99, 20.297], [9.796, 7.147, 24.455], [8.73, 6.894, 20.316], [0.732, 7.148, 22.93], [5.983, 7.146, 22.935], [3.396, 5.396, 24.031], [3.394, 1.898, 24.034], [4.544, 7.146, 24.459], [7.354, 5.268, 20.318], [3.396, 8.895, 24.033], [7.388, 1.897, 22.452], [7.352, 0.147, 24.405], [4.873, 7.104, 18.985], [7.547, 4.056, 16.865], [7.805, 2.506, 15.523], [3.202, 3.995, 16.764], [5.748, 3.68, 16.692], [5.822, 9.642, 15.481], [6.856, 8.024, 18.547], [2.453, 0.381, 15.402], [1.241, 8.839, 18.812], [1.305, 9.482, 14.575], [5.704, -0.132, 17.127], [6.431, 0.522, 14.471], [4.559, 5.402, 14.753], [9.154, 1.579, 19.426], [3.589, 1.754, 15.69], [0.796, 1.961, 15.178], [9.576, 1.827, 16.015], [9.486, 0.403, 16.966], [9.293, 7.325, 17.362], [4.189, 3.582, 15.046], [1.033, 2.082, 18.797], [7.565, 5.63, 16.081], [7.595, 7.299, 16.937], [6.222, 3.644, 20.906], [1.934, 5.338, 16.923], [8.299, 4.695, 12.663], [4.227, 6.999, 15.387]]}, "run_times": ["melt and quench of 2 cells with the learned potential PET-MAD, 64 runs (170 atoms): 3,708 to 6,446 s each on 4 vCPUs (AMD EPYC).", "r²SCAN relaxation, 128 runs (170 atoms): 111 to 1,023 s each on 16 vCPUs (AMD EPYC, Intel Xeon).", "HSE06 single point, 4 runs (170 atoms): 633 to 946 s each on 16 vCPUs (AMD EPYC, Intel Xeon)."]}